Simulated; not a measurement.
{"formula": "KTaO3", "space_group": "Pm-3m", "property": "the elastic constants, and the bulk, shear and Young's moduli", "method": {"name": "small strains, starting from the crystal as relaxed in BLYP", "program": "our DFT code", "run_in": "BLYP", "as_run": ["Our DFT code strained the relaxed crystal, in BLYP."], "in_general": "The cell is strained slightly along each independent direction, its atoms are relaxed, and the elastic constants are read from the stresses, in the ground state's own method and magnetic order. The moduli are Hill's means for a dense polycrystal at 0 K. They say how a perfect crystal gives at first, and nothing of when it yields or breaks. Our DFT code, VASP or ABINIT gives the forces and stresses, and our own scripts fit the constants to them. Outside our DFT code they also relax the atoms, and they correct VASP's stress for its cutoff."}, "notes": ["Our DFT code strained the relaxed crystal, in BLYP."], "structure": {"cell": {"a": 4.057}, "sites": [["K", "1a", 0, 0, 0], ["Ta", "1b", 0.5, 0.5, 0.5], ["O", "3c", 0, 0.5, 0.5]], "relaxed_in": "BLYP", "starting_structure": "a measured one from the Crystallography Open Database"}, "values": {"bulk_modulus_in_GPa": 178, "shear_modulus_in_GPa": 118, "Young's_modulus_in_GPa": 289}, "notes_on_the_results": {"notes": ["Elastic constants in GPa (atoms relaxed under strains of about 1%): C₁₁ = 388, C₁₂ = 73.7, C₄₄ = 97.0.", "A polycrystal, by Hill's mean: bulk modulus 178 GPa, shear modulus 118 GPa, Young's modulus 289 GPa, Poisson's ratio 0.23."]}, "run_times": {"this_calculation": ["Our DFT code, BLYP relaxation in a fixed cell for the elastic constants, 2 runs (5 atoms, 256 k-points, 1 step): 2 to 6 s each on 4 vCPUs."]}}